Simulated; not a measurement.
{"film": "amorphous In–Ga oxide (In:Ga = 1:2)", "defect": "an oxygen vacancy", "method": "Plane-wave PAW DFT in VASP 6.6.1, with the potentials In_d, Ga_d_GW, Zn, O and H, at 450 eV, in a periodic amorphous cell of about 72 metal atoms, made self-consistent at the one k-point (¼, ¼, ¼). Each run begins with a rough one in PBEsol, which in a charged cell gives a BRMIX warning, as it starts from neutral atoms. Every run is a single point at a structure that r²SCAN relaxed in our DFT code, in a cell that a learned potential had quenched. A defect's structure is a minimum from a search about one site. It needn't be the lowest there, nor its charge the stable one. The cell has one defect for about 100 O, and a uniform background cancels any charge. Its O are matched to the perfect film's by the least movement, which also names any vacant site, and a distance from the defect is from the nearest of that site and its H. r²SCAN and LAK are meta-GGAs, and HSE06 is a screened hybrid. A shift is a core electron's binding energy, as XPS sees it, less its element's mean in the perfect cell. An initial-state shift has no hole, and is that of the depth of r²SCAN's 1s level, for the metals too. A shift with the hole comes from the cost in total energy of taking an electron from one atom's O 1s, In 3d, Ga 2p or Zn 2p shell and out of the cell, while the valence electrons relax, without spin, and the atoms and the other core electrons are held. That cost less the 1s level's depth is set against its mean over eight O, or two atoms of that metal, drawn at random from the perfect cell, and the difference is added to the initial-state shift. A defect's cell is aligned with the perfect one on the levels of the half of the atoms that lie furthest from the defect. The atoms described are any hydroxyl's O, the nearest metal to any H on metal and, where electrons are trapped, the nearby metal or pair of metals whose spheres gain most s electrons in r²SCAN. Beside an H, those must also match the metals that hold the electrons in our DFT code. If that leaves no O or no metal, the most changed one is added, which is that within 4 Å whose 1s level the defect moves most, up or down. In, Ga and Zn count as bonded to O within 2.65, 2.35 and 2.5 Å, and to H within 2.45, 2.2 and 2.25, and H to O within 1.3.", "film's_making": "The film is modelled by 8 cubic, periodic and stoichiometric cells of 180 atoms, with no surface and no hydrogen of their own. A learned potential cooled each from a melt, at 10 K/ps from 1,900 to 700 K, at no pressure. r²SCAN relaxed the cells to zero pressure, though a cube keeps a shear stress of about 1 GPa, and aged them: it put a vacancy (neutral, and +2) or a proton at each O, or a hydride beside each metal atom, relaxed, undid that and relaxed again, and kept any form that was over 0.04 eV lower with no O–O or metal–metal bond. A wider search can still find lower ones. A sputtered or ALD film isn't made so, and its structure may differ.", "known_errors": "An initial-state shift can have the wrong sign beside a defect: in our first 450 or so defects, r²SCAN's hole added 0.4 to 1.0 eV at a hydroxyl, and took 0.3 to 1.0 eV from a metal with trapped electrons, 0.2 ± 0.1 from a hydride's metal and 0.1 ± 0.2 from an O beside a vacancy. Beside a charged defect that was alone, with no free carriers, the shifts would be roughly 0.2 eV higher for each positive charge and lower for each negative one, which can be 100% of them, and that isn't added. The few drawn atoms leave the zero of the shifts with a hole unsure by about 0.04 eV, or 8% of a shift of 0.5 eV. In five defects' cells, a cutoff of 600 eV or four k-points moved r²SCAN's shifts by at most 0.01 eV, or 2% of their mean size. Between gases, such shifts were within about 5% of those of PySCF with all electrons, though each metal had only two or three gases. No larger cell was tried, and no second code has repeated a film.", "lab_check": "Against hydroxyls' measured O 1s shifts in eight crystalline hydroxides and oxyhydroxides, r²SCAN's were 14% (0.16 eV) off on average, mostly too small, which passes our bar of 25%. LAK's and HSE06's were 12% off. In amorphous InGaZnO₄, ZnGa₂O₄ and ZnAl₂O₄, seven separations of O 1s from a metal's line, less the same in that metal's own oxide, were 92% (0.23 eV) off in r²SCAN, which misses that bar, though the sources themselves scatter by 0.1 to 0.3 eV. The shifts of metal–metal bonds in GaSe and InSe had the right sign and were 33% too small, but are too few for a test. No shift at a vacancy or a hydride was checked.", "series": "XPS shifts: oxygen vacancies in amorphous In–Ga oxide (In:Ga = 1:2)", "cell": {"name": "cell 7, site 131", "atoms_with_no_defect": "In24 Ga48 O108", "side_Å": 13.11, "film's_density_g/cm³": 5.82}, "charge": "+2", "metals_about_the_vacant_site_in_the_perfect_film": "InGa2", "atoms_within_4_Å_of_the_defect_or_described_below,_by_their_numbers_in_this_cell,_xyz_in_Å": "the vacant site: 0.00 0.00 0.00; O 164: 1.52 -0.25 0.70; Ga 43: 1.15 -0.86 -1.07; In 15: 0.30 1.28 1.58; O 170: -1.56 0.14 1.84; O 140: -0.28 -1.82 -1.78; Ga 63: -2.31 -1.06 0.55; O 133: -1.17 1.40 -1.90; O 166: -1.17 -2.44 0.68; O 107: 1.45 0.45 -2.36; O 111: -1.46 2.48 0.92; O 146: -2.84 -0.64 -1.13; Ga 38: 0.47 2.02 -2.41; In 3: -1.59 -0.45 -2.88; O 127: 2.38 -2.19 -0.97; O 79: 1.77 2.67 1.50; Ga 65: 3.45 -0.15 0.95; O 118: 1.01 3.28 -1.22; Ga 25: -3.03 1.45 1.60; Ga 60: -0.39 -3.08 2.18; O 100: 0.50 0.75 3.73; O 136: 3.69 1.11 -0.42; In 0: -2.42 2.86 -1.11", "about_this_form": ["The film doesn't go back once this defect is undone, so its changes include a lasting rearrangement."], "atoms": [{"line": "O 1s of atom 164", "is": "the most changed O within 4 Å", "neighbours_(and_how_many_O_each_metal_has)": "Ga at 1.91 Å (4 O), Ga at 1.95 Å (4 O), In at 2.15 Å (5 O)", "from_the_defect_Å": 1.7, "in_the_perfect_film": "Ga at 1.82 Å (4 O), Ga at 1.84 Å (4 O), In at 2.52 Å (6 O)", "moved_from_there_Å": 1.32, "initial-state_shift_in_r²SCAN_eV": 0.77, "of_which_the_change_from_the_perfect_film_eV": 0.9, "shift_with_the_hole_eV": {"r²SCAN": 0.51, "LAK": 0.53, "HSE06": 0.54}}, {"line": "Ga 2p of atom 25", "is": "the most changed metal within 4 Å", "neighbours": "O at 1.86, 1.91, 1.98, 2.00 and 2.14 Å; nearest metal Ga at 2.81 Å", "from_the_defect_Å": 3.72, "in_the_perfect_film": "O at 1.87, 1.93, 1.93, 1.95 and 2.03 Å; nearest metal Ga at 2.86 Å", "moved_from_there_Å": 0.09, "initial-state_shift_in_r²SCAN_eV": 0.8, "of_which_the_change_from_the_perfect_film_eV": 0.6, "shift_with_the_hole_eV": {"r²SCAN": 0.68, "LAK": 0.77, "HSE06": 0.73}}], "other_atoms_within_4_Å": {"columns": "the atom (and its neighbours), its distance from the defect in Å, its initial-state shift in r²SCAN, and the change in that from the perfect film, in eV", "rows": ["Ga 43 (4 O) 1.79 0.20 0.32", "In 15 (5 O, was 6 O) 2.06 0.61 0.42", "O 170 (In2Ga2) 2.41 1.03 0.65", "O 140 (In3Ga) 2.56 -0.11 0.05", "Ga 63 (4 O) 2.60 0.87 0.57", "O 133 (In2Ga) 2.63 -0.05 0.24", "O 166 (InGa2) 2.79 0.94 0.39", "O 107 (InGa2) 2.80 0.22 0.30", "O 111 (In2Ga2) 3.02 0.16 0.34", "O 146 (In2Ga) 3.13 0.18 0.12", "Ga 38 (4 O) 3.18 -0.18 0.03", "In 3 (6 O) 3.32 -0.04 0.00", "O 127 (InGa2) 3.38 0.08 -0.45", "O 79 (In3) 3.54 -0.45 0.07", "Ga 65 (4 O) 3.58 0.85 0.47", "O 118 (InGa2) 3.65 0.12 0.07", "Ga 60 (4 O) 3.79 0.06 0.19", "O 100 (In3Ga) 3.84 0.79 0.15", "O 136 (InGa2) 3.88 0.50 -0.07", "In 0 (5 O) 3.91 0.06 0.19"]}, "initial-state_shifts_in_r²SCAN_of_the_cell's_107_O": {"mean_change_from_the_perfect_film_of_the_13_within_4_Å_eV": 0.21, "greatest_eV": {"here": 1.09, "at_the_same_sites_in_the_perfect_film": 1.1}, "number_over_+0.8_eV": {"here": 5, "at_the_same_sites_in_the_perfect_film": 2}}, "rough_addition_to_the_shifts_beside_the_defect_if_it_were_alone,_with_no_background_or_free_carriers,_as_a_point_charge_in_the_film's_calculated_static_permittivity_eV": 0.4, "mean_seconds_for_one_hole_on_16_vCPUs,_with_the_last_two_starting_from_r²SCAN's_orbitals": {"the start in PBEsol": 321, "r²SCAN": 524, "LAK": 700, "HSE06": 3222}, "run_times": ["r²SCAN ground state, with core levels and field gradients, in VASP, 2 runs (179 to 180 atoms): 566 to 812 s each on 16 vCPUs (AMD EPYC, Intel Xeon).", "single points with a core hole in r²SCAN, then LAK, then HSE06, in VASP, 2 runs (179 atoms): 4,201 to 5,339 s each on 16 vCPUs (AMD EPYC).", "LAK ground state, with core levels and field gradients, in VASP (179 atoms): 946 s on 16 vCPUs (AMD EPYC).", "HSE06 ground state, with core levels and field gradients, in VASP (179 atoms): 4,536 s on 16 vCPUs (AMD EPYC)."]}